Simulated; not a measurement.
{"formula": "Na3CoO3", "space_group": "P-1", "property": "altermagnetism and spin splitting", "method": {"name": "r²SCAN+U (U = 2.3 eV on Co)", "program": "dft", "known_error": "Its classing of a given order agreed with a second analysis for all 137 antiferromagnets in our tests, so it is as sure as the calculated order and structure."}, "notes": ["The remaining notes are on the crystal's structure and ground state.", "In our tests on oxides, the gap in r²SCAN with a U missed measured ones by 0.5 eV on average, and was about as often too wide as too narrow.", "r²SCAN+U can choose the wrong magnetic order, or give one to a crystal that really has none."], "caution": "The crystal's structure or ground state is in some doubt; see the notes after the results.", "structure": {"cell": {"a": 5.69, "b": 5.878, "c": 6.325, "alpha": 64.38, "beta": 89.37, "gamma": 85.55}, "sites": [["Na", "2i", 0.0632, 0.245, 0.2561], ["Na", "2i", 0.357, 0.7293, 0.0201], ["Na", "2i", 0.4385, 0.7315, 0.5549], ["Co", "2i", 0.1404, 0.3086, 0.6905], ["O", "2i", 0.1945, 0.5758, 0.374], ["O", "2i", 0.2421, 0.0292, 0.6554], ["O", "2i", 0.2534, 0.4069, 0.8999]], "relaxed_in": "r²SCAN+U (U = 2.3 eV on Co)", "starting_structure": "a measured one from the Crystallography Open Database"}, "values": {"is_altermagnet": false, "largest_spin_moment_within_a_sphere_μB": 2.75}, "ground_state": {"method": "r²SCAN+U", "program": "dft", "energy_above_hull_meV_per_atom": 0, "magnetic_order": "antiferromagnetic"}, "notes_on_the_results": {"notes": ["In the calculated order, spins are parallel out to 4.91 Å, and opposed in all of the Co–Co pairs at 5.47 Å and in all at 5.48 Å. The real crystal's pattern can be another.", "It isn't an altermagnet, since a translation takes one spin's atoms to the other's, which makes the two spins' bands the same at every k-point. None of the orders that were searched is one.", "The remaining notes are on the crystal's structure and ground state.", "Learned potentials relaxed some other structures of this formula and put them higher, and DFT didn't calculate them, so one may still be lower."]}}